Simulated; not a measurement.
{"formula": "Ta2O5", "space_group": "Pbam", "property": "infrared spectrum", "method": {"name": "r²SCAN, from the harmonic vibrations at Γ and the Born charges", "program": "dft", "known_error": "In our tests of r²SCAN on 200 measured infrared and Raman lines of 41 crystals, half of the frequencies were within 1.6% and nine in ten within 7%, soft ones worst, but no intensity was compared with a measurement."}, "notes": ["By symmetry, the optical modes are 6Ag + 6B1g + 3B2g + 3B3g, seen in Raman spectra alone; 3B1u + 7B2u + 7B3u, seen in infrared spectra alone; and 4Au, seen in neither.", "Only a few kinds of bond are examined in naming a mode's motion, so it may also stretch others.", "The lines are at their harmonic, transverse frequencies. Stability away from Γ wasn't calculated. Intensities are areas, averaged over directions and for a mole of the formula as it's written. A relative one has the largest as 100, and is null where symmetry forbids the line. Brackets give the direction of the field that is absorbed. Only the main shares of the kinetic energy are given.", "The values leave out spin–orbit coupling.", "The remaining notes are on the crystal's structure and ground state.", "In a wide-gap oxide of Ti, V, Nb, Ta, Mo or W, the gap in r²SCAN is typically 0 to 15% below the measured edge of absorption, by our tests."], "caution": "Some of these results are doubtful; see the notes after them.", "structure": {"cell": {"a": 5.604, "b": 12.122, "c": 3.564}, "sites": [["Ta", "4g", 0.1473, 0.1424, 0], ["O", "2a", 0, 0, 0], ["O", "4g", 0.1173, 0.7718, 0], ["O", "4h", 0.2363, 0.6179, 0.5]], "relaxed_in": "r²SCAN", "starting_structure": "a calculated one from the Alexandria database"}, "values": {"infrared_active_lines": 17, "strongest_line_cm-1": 624, "its_intensity_km_per_mol": 3407, "total_intensity_km_per_mol": 11431, "highest_polar_longitudinal_frequency_cm-1": 1025, "lines": [{"frequency_cm-1": 42, "symmetry": "Ag", "relative_intensity": null, "raman_active": true, "kinetic_energy": "Ta 72%, O 28%"}, {"frequency_cm-1": 53, "symmetry": "B2g", "relative_intensity": null, "raman_active": true, "kinetic_energy": "Ta 87%"}, {"frequency_cm-1": 58, "symmetry": "B3u (∥ a)", "relative_intensity": 0, "raman_active": false, "kinetic_energy": "O 88%"}, {"frequency_cm-1": 75, "symmetry": "Au", "relative_intensity": null, "raman_active": false, "kinetic_energy": "Ta 87%"}, {"frequency_cm-1": 89, "symmetry": "B3g", "relative_intensity": null, "raman_active": true, "kinetic_energy": "Ta 95%"}, {"frequency_cm-1": 145, "symmetry": "B1g", "relative_intensity": null, "raman_active": true, "kinetic_energy": "Ta 80%, O 20%"}, {"frequency_cm-1": 154, "symmetry": "B2u (∥ b)", "relative_intensity": 4, "raman_active": false, "kinetic_energy": "Ta 64%, O 36%"}, {"frequency_cm-1": 168, "symmetry": "Au", "relative_intensity": null, "raman_active": false, "kinetic_energy": "O 94%"}, {"frequency_cm-1": 179, "symmetry": "B3u (∥ a)", "relative_intensity": 3, "raman_active": false, "kinetic_energy": "Ta 78%, O 22%"}, {"frequency_cm-1": 184, "symmetry": "B2u (∥ b)", "relative_intensity": 0, "raman_active": false, "kinetic_energy": "O 82%, Ta 18%"}, {"frequency_cm-1": 200, "symmetry": "B1g", "relative_intensity": null, "raman_active": true, "kinetic_energy": "Ta 67%, O 33%"}, {"frequency_cm-1": 203, "symmetry": "Ag", "relative_intensity": null, "raman_active": true, "kinetic_energy": "O 74%, Ta 26%"}, {"frequency_cm-1": 208, "symmetry": "B3g", "relative_intensity": null, "raman_active": true, "kinetic_energy": "O 100%"}, {"frequency_cm-1": 243, "symmetry": "B2u (∥ b)", "relative_intensity": 39, "raman_active": false, "kinetic_energy": "O 87%"}, {"frequency_cm-1": 252, "symmetry": "Ag", "relative_intensity": null, "raman_active": true, "kinetic_energy": "Ta 74%, O 26%"}, {"frequency_cm-1": 267, "symmetry": "B1u (∥ c)", "relative_intensity": 23, "raman_active": false, "kinetic_energy": "O 87%"}, {"frequency_cm-1": 276, "symmetry": "B2g", "relative_intensity": null, "raman_active": true, "kinetic_energy": "O 93%"}, {"frequency_cm-1": 281, "symmetry": "B1u (∥ c)", "relative_intensity": 0, "raman_active": false, "kinetic_energy": "O 100%"}, {"frequency_cm-1": 288, "symmetry": "B3u (∥ a)", "relative_intensity": 1, "raman_active": false, "kinetic_energy": "O 96%"}, {"frequency_cm-1": 298, "symmetry": "Au", "relative_intensity": null, "raman_active": false, "kinetic_energy": "O 98%"}, {"frequency_cm-1": 333, "symmetry": "Ag", "relative_intensity": null, "raman_active": true, "kinetic_energy": "O 89%"}, {"frequency_cm-1": 342, "symmetry": "B3u (∥ a)", "relative_intensity": 6, "raman_active": false, "kinetic_energy": "O 97%"}, {"frequency_cm-1": 352, "symmetry": "B1g", "relative_intensity": null, "raman_active": true, "kinetic_energy": "O 96%"}, {"frequency_cm-1": 386, "symmetry": "B1g", "relative_intensity": null, "raman_active": true, "kinetic_energy": "O 69%, Ta 31%"}, {"frequency_cm-1": 391, "symmetry": "B2u (∥ b)", "relative_intensity": 0, "raman_active": false, "kinetic_energy": "O 96%"}, {"frequency_cm-1": 445, "symmetry": "B3u (∥ a)", "relative_intensity": 4, "raman_active": false, "kinetic_energy": "O 89%"}, {"frequency_cm-1": 448, "symmetry": "B2u (∥ b)", "relative_intensity": 0, "raman_active": false, "kinetic_energy": "O 87%"}, {"frequency_cm-1": 458, "symmetry": "Ag", "relative_intensity": null, "raman_active": true, "kinetic_energy": "O 90%"}, {"frequency_cm-1": 468, "symmetry": "B1g", "relative_intensity": null, "raman_active": true, "kinetic_energy": "O 87%"}, {"frequency_cm-1": 623, "symmetry": "B2g", "relative_intensity": null, "raman_active": true, "kinetic_energy": "O 95%", "motion": "stretches Ta–O"}, {"frequency_cm-1": 624, "symmetry": "B1u (∥ c)", "relative_intensity": 100, "raman_active": false, "kinetic_energy": "O 95%", "motion": "stretches Ta–O"}, {"frequency_cm-1": 625, "symmetry": "B3g", "relative_intensity": null, "raman_active": true, "kinetic_energy": "O 95%", "motion": "stretches Ta–O"}, {"frequency_cm-1": 626, "symmetry": "Au", "relative_intensity": null, "raman_active": false, "kinetic_energy": "O 95%", "motion": "stretches Ta–O"}, {"frequency_cm-1": 680, "symmetry": "B2u (∥ b)", "relative_intensity": 96, "raman_active": false, "kinetic_energy": "O 95%", "motion": "stretches Ta–O"}, {"frequency_cm-1": 780, "symmetry": "B3u (∥ a)", "relative_intensity": 57, "raman_active": false, "kinetic_energy": "O 94%", "motion": "stretches Ta–O"}, {"frequency_cm-1": 789, "symmetry": "Ag", "relative_intensity": null, "raman_active": true, "kinetic_energy": "O 93%", "motion": "stretches Ta–O"}, {"frequency_cm-1": 956, "symmetry": "B3u (∥ a)", "relative_intensity": 2, "raman_active": false, "kinetic_energy": "O 96%", "motion": "stretches Ta–O"}, {"frequency_cm-1": 1014, "symmetry": "B1g", "relative_intensity": null, "raman_active": true, "kinetic_energy": "O 95%", "motion": "stretches Ta–O"}, {"frequency_cm-1": 1021, "symmetry": "B2u (∥ b)", "relative_intensity": 0, "raman_active": false, "kinetic_energy": "O 98%", "motion": "stretches Ta–O"}]}, "ground_state": {"method": "r²SCAN", "program": "dft", "energy_above_hull_meV_per_atom": 114, "magnetic_order": "none"}, "notes_on_the_results": {"notes": ["The second strongest line, at 680 cm⁻¹, is 96% as strong as the strongest, so a small error could make them change places.", "The Born charges, as means over directions and each element's atoms, are 6.30 for Ta and −2.52 for O. A line's dipole needn't follow from the mean Born charges, since their principal values run from 4.37 to 7.59 for Ta and from −6.48 to −0.57 for O.", "The remaining notes are on the crystal's structure and ground state.", "The crystal lies 114 meV per atom above another structure of this formula, one built by analogy with a form of Nb₂O₅, in space group C2/c.", "Another structure of this formula, one from the Materials Project in space group C2/m, lies 101 meV per atom below the crystal."]}, "run_times": {"this_property": ["r²SCAN DFPT Γ-point phonons, permittivity and Born charges with their ground state (14 atoms, 48 k-points, further k-points of its own for the field's response): 30 s on 16 vCPUs (AMD EPYC)."]}}